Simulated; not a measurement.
{"formula": "CoNi", "space_group": "R-3m", "property": "orbital make-up of the electronic states", "method": {"name": "r²SCAN, with Löwdin's projections of the states", "program": "our DFT code", "known_error": "In our tests on 61 crystals, our DFT code and VASP agreed within 0.05 eV on a centre and 1 point on a share nine times in ten, but another choice of orbitals often changes a share by 10 to 60% of itself, and typically moves a centre by 0.1 eV, or by 0.3 for an early metal's d and 0.7 for a metal's p."}, "notes": ["Our DFT code projects the states on free atoms' orbitals, made orthogonal by Löwdin's method, and our own script averages over energy, so counts and shares are approximate.", "A shell's centre is the mean energy of the middle 80% of its filled states, over all its element's atoms, and its marks are the means around their 10% and 90% points. Its count includes its share of the bonds, so a formally empty shell has one too.", "Energies are from the Fermi level, and states are counted down to −12 eV. A shell may have gaps between its marks, so its centre is a mean and needn't be a level. Weight in a distant band can pull a mark far out, and the centre too.", "Densities of states are of both spins, and are converged to about 5%, except beside narrow peaks and in dips. Those at the Fermi level are averaged over about 0.1 eV, so beside a steep edge they take in its tail.", "The rest of the states lies in shells that aren't named, such as most elements' outer s, or in no orbital, as between the atoms. Most metals' empty p shells aren't projected on, so their neighbours' counts and shares take in part of that weight.", "The remaining notes are on the crystal's structure and ground state.", "r²SCAN puts the magnetic metals Cr, Fe and Co too low in energy beside many of their compounds, so one that has been made can seem unstable, most of all where that element is among its competing phases.", "r²SCAN can give a metal moments that are too large, or that the real one lacks, and can choose the wrong order."], "structure": {"cell": {"a": 2.463, "c": 24.215}, "sites": [["Co", "6c", 0, 0, 0.1254], ["Ni", "6c", 0, 0, 0.3752]], "relaxed_in": "r²SCAN", "starting_structure": "a calculated one from the Alexandria database"}, "values": {"filled_shells": {"Co 3d": {"electrons_per_atom": 7.8, "centre_eV": -2.88, "lower_mark_eV": -5.1, "upper_mark_eV": -0.9}, "Ni 3d": {"electrons_per_atom": 8.8, "centre_eV": -2.38, "lower_mark_eV": -4.4, "upper_mark_eV": -0.8}}, "states_at_the_fermi_level_per_eV_per_atom": 0.91, "mean_states_per_eV_per_atom_in_ranges_from_the_fermi_level": {"−1.5 to 0 eV": 1.46, "−0.3 to 0 eV": 0.97, "0 to 0.3 eV": 1.04, "0 to 1.5 eV": 0.95}, "shares_at_the_fermi_level_percent": {"Ni 3d": 48, "Co 3d": 42, "the rest": 10}, "states_at_the_fermi_level_per_eV_per_atom_of_its_element": {"Co 3d": 0.76, "Ni 3d": 0.88}}, "ground_state": {"method": "r²SCAN", "program": "our DFT code", "energy_above_hull_meV_per_atom": 35, "magnetic_order": "ferromagnetic"}, "notes_on_the_results": {"notes": ["Within 1.5 eV of the Fermi level the density of states, per eV and atom and averaged over about 0.1 eV, is highest (2.65) at −1.35 eV. Within 1.5 eV of the Fermi level it is lowest (0.42) at the upper end of that range.", "The remaining notes are on the crystal's structure and ground state.", "The crystal lies 35 meV per atom above another structure of this formula, one from our own calculations in space group Pmma."]}, "run_times": {"this_property": ["Our DFT code, r²SCAN single point with density of states (4 atoms, 17×17×17 k-mesh, 31×31×31 k-mesh for the density of states, spin-polarised): 88 s on 16 vCPUs (AMD EPYC)."]}}